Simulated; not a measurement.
{"formula": "Zr4BiSbP2", "space_group": "P-6m2", "property": "optical response and colour of a metal", "method": {"name": "r²SCAN", "program": "dft", "known_error": "In our tests on 21 metals, its reflectance near 633 nm missed the measured one by 4 percentage points in the median, but by 19 to 28 in copper, TiN and AuAl₂, and in an earlier test by 38 in VN."}, "notes": ["The spectrum is that of independent particles, without local fields or spin–orbit coupling. The free electrons' damping isn't calculated, but taken as 0.1 eV. The transitions between bands are smeared by 0.1 eV, and their lifetimes, which would smooth peaks and dips, are left out.", "A reflectance is a flat surface's at normal incidence, and the colour is that of its mirror reflection in daylight. They and ε are means over polarisations. The film is free-standing and has that mean ε, and the sunlight is AM1.5G. The sphere is far smaller than the wavelength, and a value for a range is a mean over photon energy. The dip is the lowest clear local minimum from 390 to 750 nm, and its place is only rough.", "The lowest plasmon is taken as the first energy at which ε₁ rises through zero with an ε₂ under 2, or under 5 if that zero is sharp. The strongest peak of energy loss can lie far higher. Over 8 eV ε₁ often grazes zero, so the plasmon can be many eV wide, and another zero could have counted. Its energy hasn't been tested against measurement."], "structure": {"cell": {"a": 3.855, "c": 13.456}, "sites": [["Zr", "2g", 0, 0, 0.3546], ["Zr", "2h", "1/3", "2/3", 0.1529], ["Bi", "1a", 0, 0, 0], ["Sb", "1d", "1/3", "2/3", 0.5], ["P", "2i", "2/3", "1/3", 0.253]], "relaxed_in": "r²SCAN", "starting_structure": "a calculated one from the Open Quantum Materials Database"}, "values": {"unscreened_plasma_energy_of_free_electrons_eV": 2.4, "least_unscreened_plasma_energy_over_polarisations_eV": 2.12, "polarisation_of_plasmon_and_onset": "across c", "lowest_plasmon_eV": 17.8, "interband_onset_eV": null, "reflectance_percent": {"450 nm": 45, "550 nm": 48, "633 nm": 46, "650 nm": 46}, "permittivity_at_633_nm": {"ε1": 5.7, "ε2": 17}, "dip_in_reflectance": {"wavelength_nm": 470, "reflectance_percent": 44}, "interband_ε2": {"0.5 eV": 56, "0.75 eV": 43, "1 eV": 33, "1.25 eV": 27, "1.5 eV": 21, "2 eV": 17, "3 eV": 19, "5 eV": 8.6}, "colour_CIELAB": {"L*": 74, "a*": -1, "b*": 2, "C*": 2}, "sunlight_absorbed_by_an_opaque_piece_percent": 48, "daylight_through_a_10_nm_film_percent": 26, "width_of_hyperbolic_range_eV": 0.0, "absorption_of_a_small_sphere_in_water_um2_per_um3": {"400 to 700 nm": 12, "700 to 1350 nm": 5.7}, "mean_interband_ε2_from_800_to_2500_nm": 34}, "ground_state": {"method": "r²SCAN", "program": "dft", "energy_above_hull_meV_per_atom": 0, "magnetic_order": "none"}, "notes_on_the_results": {"notes": ["The free electrons' plasma energy is 2.40 eV (2.5 across c and 2.1 along c). The plasmon is given for light polarised across c, where the crystal conducts best. That polarisation's ε₁ first rises through zero at 0.55 eV, but with an ε₂ of 55 that is too damped to count as a plasmon. The lowest zero that is sharp, or has little loss, is the plasmon at 17.80 eV.", "Up to 8 eV, the mean ε₂ of the transitions between bands has local peaks of 21 at 3.1 eV and 9.7 at 6.6 eV. For light polarised across c, the ε₂ of the transitions between bands is already over 1 at 0.3 eV, the lowest energy that is looked at, so no onset is given. A clear window, in which it stays under 1 just above the plasmon, is looked for only where the plasmon lies under 5 eV.", "At 633 nm, depending on the polarisation, it reflects 44% across c and 50% along c, a contrast of 6 points.", "The absorption of a small sphere of it in water has no strong, clear peak between 0.5 and 5 eV, but rises to 57 μm² per μm³ by 5 eV. The sphere's plasmon needs ε₁ near −3.5 and a small ε₂.", "From 5.55 eV to 6.05 eV, ε₁ is negative for one polarisation and positive for another, and that is the widest of several such stretches. But to count as hyperbolic it has to be larger in size than ε₂ in both, and no such range is 0.05 eV wide. Within that stretch it comes nearest at 5.68 eV, where ε is 0.43 + 7.4i across c and −0.86 + 8.1i along c."]}, "run_times": {"this_property": ["r²SCAN single point with independent-particle optics (8 atoms, 484 k-points, 115 bands, k·p interpolation between the k-points): 41 s on 4 vCPUs (AMD EPYC)."]}}